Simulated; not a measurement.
{"formula": "Ba3Sr4(BO3)3F5", "space_group": "P6_3mc", "property": "effective masses", "method": {"name": "r²SCAN without spin–orbit coupling or phonons, as the bare bands' conductivity masses, averaged over each edge's carriers at 300 K", "program": "The DFT code and BoltzTraP2 26.3.1", "known_error": "We have no test on bands as narrow as its holes', whose masses depend strongly on the functional, and whose real carriers often hop as small polarons, while in our tests the electrons' masses of 12 semiconductors were 8% off HSE06's."}, "notes": ["A carrier's mass is the harmonic mean over directions.", "The distance to the next band is the least at one k-point, among the states within 0.1 eV of the edge.", "A density-of-states mass gives the effective density of states at 300 K, and can lie under the conductivity mass where a band isn't parabolic.", "Values are capped at 50 mₑ. A heavier mass is only rough, and the interpolation's noise can make it far too light.", "The remaining notes are on the crystal's structure and ground state.", "The gap in r²SCAN is typically 20 to 30% too narrow, by our tests."], "caution": "The crystal's structure or ground state is in some doubt; see the notes after the results.", "values": {"electron_mass_mₑ": 1.9, "electron_masses_by_direction_mₑ": {"in the ab plane": 2.2, "along c": 1.4}, "electron_density_of_states_mass_mₑ": 1.8, "effective_density_of_conduction_states_at_300_K_per_cm3": 5.9e+19, "conduction_bottom_at": "Γ", "distance_to_the_next_conduction_band_eV": 0.17, "hole_mass_mₑ": 40, "hole_masses_by_direction_mₑ": {"in the ab plane": "over 50", "along c": 16}, "hole_density_of_states_mass_mₑ": 24, "effective_density_of_valence_states_at_300_K_per_cm3": 3e+21, "valence_top_at": "M", "distance_to_the_next_valence_band_eV": 0.0}, "structure": {"cell": {"a": 10.732, "c": 7.048}, "sites": [["Ba", "6c", 0.1409, 0.8591, 0], ["Sr", "2b", "1/3", "2/3", 0.2306], ["Sr", "6c", 0.4642, 0.5358, 0.6581], ["B", "6c", 0.1889, 0.8111, 0.4383], ["O", "6c", 0.1657, 0.8343, 0.6241], ["O", "12d", 0.0906, 0.402, 0.3444], ["F", "2a", 0, 0, 0.3993], ["F", "2b", "1/3", "2/3", 0.579], ["F", "6c", 0.4223, 0.5777, -0.0169]], "relaxed_in": "r²SCAN", "starting_structure": "a measured one from the Crystallography Open Database"}, "ground_state": {"method": "r²SCAN", "program": "dft", "energy_above_hull_meV_per_atom": 0, "magnetic_order": "none"}, "notes_on_the_results": {"notes": ["Holes, whose edge lies at M: 140 mₑ in the ab plane and 16.5 along c, with a harmonic mean of 40.1. Their density-of-states mass, with all bands and valleys, is 24.0 mₑ. At the edge's own wavevector, the next band lies 0.01 eV lower. Among the states within 0.1 eV of the edge, that vertical distance falls to zero.", "The remaining notes are on the crystal's structure and ground state.", "The crystal's relaxation moved far from the starting structure."]}, "run_times": {"this_property": ["r²SCAN single point with band energies, 4 runs (48 atoms, 36 k-points): from 55 s (bands at 16 k-points) to 5.5 min (bands at 320 k-points) on 16 vCPUs (AMD EPYC), summing to 13 min.", "BoltzTraP2, band interpolation and Boltzmann transport (48 atoms, 9 bands, 64 irreducible k-points): 3 s on 4 vCPUs (AMD EPYC).", "Together these used 3.5 vCPU-hours."]}}